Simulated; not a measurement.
{"formula": "La2Pd4AuGa3", "space_group": "P-4m2", "property": "optical response and colour of a metal", "method": {"name": "r²SCAN", "program": "dft", "known_error": "In our tests on 21 metals, its reflectance near 633 nm missed the measured one by 4 percentage points in the median, but by 19 to 28 in copper, TiN and AuAl₂, and in an earlier test by 38 in VN."}, "notes": ["The spectrum is that of independent particles, without local fields or spin–orbit coupling. The free electrons' damping isn't calculated, but taken as 0.1 eV. The transitions between bands are smeared by 0.1 eV, and their lifetimes, which would smooth peaks and dips, are left out.", "A reflectance is a flat surface's at normal incidence, and the colour is that of its mirror reflection in daylight. They and ε are means over polarisations. The film is free-standing and has that mean ε, and the sunlight is AM1.5G. The sphere is far smaller than the wavelength, and a value for a range is a mean over photon energy.", "r²SCAN misplaces the f levels of La, so the transitions from or to them are unreliable.", "The lowest plasmon is taken as the first energy at which ε₁ rises through zero with an ε₂ under 2, or under 5 if that zero is sharp. The strongest peak of energy loss can lie far higher. Over 8 eV ε₁ often grazes zero, so the plasmon can be many eV wide, and another zero could have counted. Its energy hasn't been tested against measurement."], "values": {"unscreened_plasma_energy_of_free_electrons_eV": 4.33, "least_unscreened_plasma_energy_over_polarisations_eV": 3.27, "polarisation_of_plasmon_and_onset": "across c", "lowest_plasmon_eV": 11.55, "interband_onset_eV": null, "reflectance_percent": {"450 nm": 48, "550 nm": 49, "633 nm": 55, "650 nm": 57}, "permittivity_at_633_nm": {"ε1": -5.1, "ε2": 11}, "interband_ε2": {"0.5 eV": 114, "0.75 eV": 52, "1 eV": 33, "1.25 eV": 22, "1.5 eV": 15, "2 eV": 11, "3 eV": 9.0, "5 eV": 6.1}, "plasmonic_quality_−ε1/ε2_at_633_nm": 0.45, "colour_CIELAB": {"L*": 77, "a*": 3, "b*": 3, "C*": 4}, "sunlight_absorbed_by_an_opaque_piece_percent": 36, "daylight_through_a_10_nm_film_percent": 36, "width_of_hyperbolic_range_eV": 0.0, "absorption_of_a_small_sphere_in_water_um2_per_um3": {"400 to 700 nm": 24, "700 to 1350 nm": 5.4}, "mean_interband_ε2_from_800_to_2500_nm": 40}, "structure": {"cell": {"a": 4.251, "c": 11.012}, "sites": [["La", "2g", 0, 0.5, 0.2564], ["Pd", "1a", 0, 0, 0], ["Pd", "1b", 0.5, 0.5, 0], ["Pd", "2g", 0, 0.5, 0.6531], ["Au", "1c", 0.5, 0.5, 0.5], ["Ga", "1d", 0, 0, 0.5], ["Ga", "2g", 0, 0.5, 0.8788]], "relaxed_in": "r²SCAN", "starting_structure": "a calculated one from the Alexandria database"}, "ground_state": {"method": "r²SCAN", "program": "dft", "energy_above_hull_meV_per_atom": 43, "magnetic_order": "none"}, "notes_on_the_results": {"notes": ["The free electrons' plasma energy is 4.33 eV (4.8 across c and 3.3 along c). The plasmon is given for light polarised across c, where the crystal conducts best. With the transitions between bands, the lowest plasmon lies at 11.55 eV, where that polarisation's ε₁ rises through zero and ε₂, with the free electrons' part, is 1.5.", "For light polarised across c, the ε₂ of the transitions between bands is already over 1 at 0.3 eV, the lowest energy that is looked at, so no onset is given. A clear window, in which it stays under 1 just above the plasmon, is looked for only where the plasmon lies under 5 eV.", "At 633 nm, depending on the polarisation, it reflects 58% across c and 49% along c, a contrast of 9 points.", "The absorption of a small sphere of it in water has no strong, clear peak between 0.5 and 5 eV, but rises to 78 μm² per μm³ by 5 eV. The sphere's plasmon needs ε₁ near −3.5 and a small ε₂.", "From 2.49 eV to 3.83 eV, ε₁ is negative for one polarisation and positive for another, and that is the widest of several such stretches. But to count as hyperbolic it has to be larger in size than ε₂ in both, and no such range is 0.05 eV wide. Within that stretch it comes nearest at 2.92 eV, where ε is −3.6 + 8.7i across c and 2.6 + 9.7i along c."]}, "run_times": {"this_property": ["r²SCAN single point with independent-particle optics (10 atoms, 294 k-points, 147-point k-mesh for the optics, 183 bands, k·p interpolation between the k-points): 1.8 min on 4 vCPUs (AMD EPYC)."]}}